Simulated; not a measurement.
{"formula": "Na3PaCl7", "space_group": "Cm", "property": "band gap", "method": {"name": "HSE06, without phonons or spin–orbit coupling", "program": "dft", "known_error": "We have no test on such magnets, and in our tests on four magnetic dioxides of actinides HSE06 missed the measured gap by 0.3 eV on average."}, "notes": ["Spin–orbit coupling, which is left out, splits a partly filled f shell, and may change this gap markedly.", "Coordinates of k are in the reciprocal axes of the conventional cell.", "The remaining notes are on the crystal's structure and ground state.", "Few compounds of Pa have been made, so a missing competing phase is likelier than usual.", "A partly filled 5f shell has several states in r²SCAN, and a calculation can end in one that is up to 0.1 eV per atom above the lowest, with another gap and another ranking of the magnetic orders.", "r²SCAN puts the filled 5f levels of protactinium too high and the empty ones too low, so the real gap may be much wider than r²SCAN's, as it was by 1.5 to 2 eV in our tests of three dioxides.", "r²SCAN+rVV10 can choose the wrong magnetic order, or give one to a crystal that really has none."], "caution": "The crystal's structure or ground state is in some doubt; see the notes after the results.", "values": {"band_gap_eV": 3.28, "gap_type": "direct", "valence_top_at": "zone-boundary point k = (0.5, 0.5, 0)", "conduction_bottom_at": "zone-boundary point k = (0.5, 0.5, 0)", "least_direct_gap_eV": 3.28, "band_gap_with_spin_orbit_eV": null}, "structure": {"cell": {"a": 8.557, "b": 10.499, "c": 6.945, "beta": 114.64}, "sites": [["Na", "2a", 0, 0, 0], ["Na", "4b", 0.0669, 0.2537, 0.6012], ["Pa", "2a", 0.4966, 0, 0.0598], ["Cl", "2a", 0.1576, 0, 0.7309], ["Cl", "2a", 0.327, 0, 0.303], ["Cl", "2a", 0.6535, 0, 0.7997], ["Cl", "4b", 0.2287, 0.3414, 0.3448], ["Cl", "4b", 0.418, 0.2437, 0.8957]], "relaxed_in": "r²SCAN+rVV10", "starting_structure": "a calculated one from the Alexandria database"}, "ground_state": {"method": "r²SCAN+rVV10", "program": "dft", "energy_above_hull_meV_per_atom": 36, "band_gap_eV": 1.11, "band_gap_with_spin_orbit_eV": 0.89, "magnetic_order": "ferromagnetic", "kind_of_order_is_decided_in_this_method": false}, "notes_on_the_results": {"notes": ["Both edges belong to the majority spin.", "The valence bands are as high at the zone-boundary point k = (0.5, 0.5, −0.5), to within 0.01 eV.", "The conduction bands are as low at the zone-boundary point k = (1, 0, −0.5), to within 0.01 eV.", "HSE06 with spin–orbit coupling isn't set up here for magnets. The change that the coupling makes in r²SCAN+rVV10 would leave a gap of 3.06 eV, but what it does to this partly filled shell there needn't hold in HSE06.", "The remaining notes are on the crystal's structure and ground state.", "The crystal's relaxation moved far from the starting structure.", "The ground state's moments on protactinium are the spins alone, without the orbital moments that spin–orbit coupling brings. The real moments on protactinium, and their order, may be quite different, or they may vanish.", "The magnetic order is undecided, since the lowest states are too close to rank with confidence."]}, "run_times": {"this_property": ["HSE06 single point with band energies, 2 runs (11 atoms, 3×3×3 k-mesh, bands at 6 k-points, spin-polarised): 4.0 to 4.8 min each on 16 vCPUs (Intel Xeon).", "PBEsol+U single point, 2 runs (11 atoms, 12 k-points, spin-polarised): 17 s each on 4 vCPUs (Intel Xeon).", "PBEsol+U search for the lowest filling of the orbitals (11 atoms, 12 k-points, spin-polarised, light settings): 49 s on 4 vCPUs (Intel Xeon).", "Together these used 2.4 vCPU-hours."]}}